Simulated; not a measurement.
{"formula": "MgHf5Co6", "space_group": "Immm", "property": "magnetocrystalline anisotropy and orbital moments", "method": {"name": "r²SCAN with spin–orbit coupling, in the projected form, by second variation, summed by tetrahedra, without the spins' canting", "program": "dft", "known_error": "On 20 ferromagnetic metals in our tests, given their measured structures and orders, it had the measured easy direction for 16 and the anisotropy constant within a factor of two for 10, but another order can reverse its sign. r²SCAN has no unique form for spins that can tilt. On 60 random magnets with small cells, in the DFT code but with smearing, older PAW data and coarser k-meshes, the spin–orbit part in its multicollinear form, which we trust less, differed from the projected form's by a median of 21%, and had the other sign for 6."}, "notes": ["With so heavy an element, second variation can be a third off a self-consistent result.", "The anisotropy is for 0 K, and includes the dipolar energy. We haven't tested the orbital moments against measurements.", "An element's sites are numbered as they come in the structure.", "The remaining notes are on the crystal's structure and ground state.", "r²SCAN puts the magnetic metals Cr, Fe and Co too low in energy beside many of their compounds, so one that has been made can seem unstable, most of all where that element is among its competing phases.", "r²SCAN can give a metal moments that are too large, or that the real one lacks, and can choose the wrong order."], "caution": "Some of these results are doubtful; see the notes after them.", "structure": {"cell": {"a": 4.436, "b": 6.293, "c": 13.312}, "sites": [["Mg", "2a", 0, 0, 0], ["Hf", "2d", 0.5, 0, 0.5], ["Hf", "4i", 0, 0, 0.3317], ["Hf", "4j", 0.5, 0, 0.1599], ["Co", "4h", 0, 0.2377, 0.5], ["Co", "8l", 0, 0.2561, 0.1708]], "relaxed_in": "r²SCAN", "starting_structure": "a calculated one from the Alexandria database"}, "values": {"anisotropy_constant_MJ_per_m3": 0.12, "anisotropy_energy_meV_per_magnetic_atom": 0.022, "easy_axis": "c", "hard_axis": "a", "direction_is_clear_of_the_k_point_error": false, "spin_magnetisation_T": 0.26, "orbital_moments_μB": {"spins along c": {"Mg": -0.002, "Hf1": -0.002, "Hf2": -0.022, "Hf3": -0.012, "Co1": 0.045, "Co2": 0.058}, "spins along b": {"Mg": -0.002, "Hf1": -0.015, "Hf2": -0.024, "Hf3": -0.006, "Co1": 0.055, "Co2": 0.054}}}, "ground_state": {"method": "r²SCAN", "program": "dft", "energy_above_hull_meV_per_atom": 3, "magnetic_order": "ferromagnetic"}, "notes_on_the_results": {"notes": ["Spin–orbit coupling is added to the collinear state by second variation. In r²SCAN the spin moments within atomic spheres are Mg −0.06, Hf1 −0.21, Hf2 −0.23, Hf3 −0.23, Co1 1.21, Co2 1.25 μB.", "The easiest direction comes out as c. Spins along b cost 0.0224 meV per magnetic atom more, and along a, the hardest, 0.0495. The barrier between the first two is K = 0.116 MJ/m³, to within about 0.100 from the k-points and how they are summed. K is too near its error, so which direction is easier isn't settled.", "In meV per magnetic atom, the energy along b less that along c is made of +0.0222 from spin–orbit coupling in second variation with smearing, +0.0003 from removing the smearing and +0.0000 from the dipolar fields between the atoms (without a sample's shape). Half the change in each element's spin–orbit energy is Mg −0.0009, Hf +0.0627, Co −0.0075. That splits what two elements cause together equally between them, and would add up to the first part if second order were exact. Here the shares add up to +0.0543, which is far from it, so they are at best a rough guide to which element causes the anisotropy.", "Orbital moments are means over a site's atoms, projected on orthogonalised (Löwdin) atomic orbitals, in second variation, and positive where parallel to the atom's spin.", "The anisotropy field 2|K|/M would be 1.10 T and the hardness 1.45, but no field, magnetic hardness or energy product is given as a value, since K's sign isn't settled.", "The dipolar part is summed over the spin density of the run without spin–orbit coupling. It leaves out each atom's field on itself, taking an atom to be all the points that lie nearest to it.", "In its projected form, r²SCAN sees the spin density only along the direction that is being tested, so a tilt of the spins away from that direction has no exchange field. Symmetry lets the spins cant when they lie along some of these directions. The projected form leaves out the energy of that canting, which can exceed the whole anisotropy, and reverse its sign.", "By the DFT code's own check, second variation's spin–orbit part may be off even in sign, through terms of higher order in the coupling or too coarse a k-mesh.", "The finest k-mesh has 6,561 points. The directions' energies are summed on it by tetrahedra, which have no smearing but converge more slowly with the k-mesh. The density, the spin and orbital moments and the elements' shares have a Gaussian smearing of 0.1 eV. The PAW data and the cutoff, of 561 eV, are the defaults of the DFT code."]}, "run_times": {"this_property": ["r²SCAN single point (12 atoms, 243 k-points, spin-polarised): 29 s on 8 vCPUs (Intel Xeon).", "NumPy and SciPy, dipolar sum over the spin density: 5 s on 8 vCPUs (Intel Xeon).", "r²SCAN single point with force-theorem magnetic anisotropy, continued from the converged state, 2 runs (12 atoms, 243 k-points, spin-polarised): 5.8 min (1,944-point k-mesh for the non-self-consistent bands) and 14 min (6,561-point k-mesh for the non-self-consistent bands) on 8 vCPUs (Intel Xeon).", "Together these used 2.7 vCPU-hours."]}}